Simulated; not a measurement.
{"formula": "C10H22Cl2N2O4", "space_group": "P-1", "property": "spin–orbit splittings at the band edges", "method": {"name": "r²SCAN with spin–orbit coupling", "program": "dft", "known_error": "In our tests on 11 semiconductors with no atom heavier than tellurium, r²SCAN's split-off energies were typically 5% under the measured ones (in Carrier and Wei, arXiv:cond-mat/0403409), while its gaps are usually too narrow, and its spin splittings have had only one test against measurement (Sakano et al., arXiv:1205.3005)."}, "notes": ["The bands, and so the gap, were made self-consistent with spin–orbit coupling, with no atom moved.", "The crystal has an inversion, which with time reversal keeps every level twofold, so no band's spins are split.", "Coordinates of k are in the reciprocal axes of the conventional cell.", "The remaining notes are on the crystal's structure and ground state.", "In a crystal of molecules, the gap in r²SCAN+rVV10 was typically 35 to 45% narrower than by G₀W₀ in our tests."], "structure": {"cell": {"a": 6.652, "b": 7.223, "c": 8.219, "alpha": 94.65, "beta": 94.6, "gamma": 111.2}, "sites": [["C", "2i", 0.0035, 0.4776, 0.267], ["C", "2i", 0.1447, 0.6389, 0.8884], ["C", "2i", 0.2646, 0.1525, 0.7721], ["C", "2i", 0.4285, 0.0681, 0.7153], ["C", "2i", 0.4208, 0.0457, 0.5293], ["H", "2i", 0.094, 0.5316, 0.6314], ["H", "2i", 0.079, 0.6332, 0.2452], ["H", "2i", 0.0987, 0.0532, 0.725], ["H", "2i", 0.1693, 0.2338, 0.9953], ["H", "2i", 0.2427, 0.036, 0.9929], ["H", "2i", 0.2553, 0.9525, 0.4737], ["H", "2i", 0.2952, 0.3001, 0.7334], ["H", "2i", 0.3992, 0.9225, 0.7596], ["H", "2i", 0.4375, 0.2688, 1.0042], ["H", "2i", 0.4092, 0.8331, 0.2283], ["H", "2i", 0.4573, 0.1926, 0.4858], ["O", "2i", 0.0989, 0.766, 0.9753], ["O", "2i", 0.3057, 0.59, 0.9138], ["N", "2i", 0.2802, 0.1759, 0.9545], ["Cl", "2i", 0.2182, 0.3939, 0.3295]], "relaxed_in": "r²SCAN+rVV10", "starting_structure": "a measured one from the Crystallography Open Database"}, "values": {"r²SCAN_gap_without_the_coupling_eV": 5.39, "r²SCAN_gap_with_the_coupling_eV": 5.39, "valence_top_at": "zone-boundary point k = (−0.5, 0.5, 0.5)", "conduction_bottom_at": "zone-boundary point k = (−0.5, 0.5, 0.5)", "valence_spin_splitting_meV": 0, "valence_spin_splitting_coefficient_α_eV_Å": 0, "conduction_spin_splitting_meV": 0, "conduction_spin_splitting_coefficient_α_eV_Å": 0}, "ground_state": {"method": "r²SCAN+rVV10", "program": "dft", "energy_above_hull_meV_per_atom": 153, "magnetic_order": "none"}, "notes_on_the_results": {"notes": ["Without the coupling, neither edge is a threefold level that lies clear of the other bands, so no split-off energy is given."]}, "run_times": {"this_property": ["r²SCAN single point, 2 runs (40 atoms): 8 s (36 k-points) and 12 s (120 k-points) on 16 vCPUs (AMD EPYC).", "r²SCAN single point with band energies, 2 runs (40 atoms, 36 k-points): 6 s (bands at 22 k-points) and 13 s (bands at 112 k-points) on 16 vCPUs (AMD EPYC).", "r²SCAN+SOC single point with band energies (40 atoms, 36 k-points, with a search for the band edges over many further k-points): 18 s on 16 vCPUs (AMD EPYC).", "Together these used 15 vCPU-minutes."]}}